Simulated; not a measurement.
{"formula": "Cu4HfTe4", "space_group": "I-42m", "property": "surface energy and band edges", "of": {"face": "(1 1 2)", "terminations": ["Hf, with Te at 0.75 Å beneath it as cut", "Cu, with 2 Cu at 0.12 Å, Cu at 0.24 Å and 3 Te at 0.95 Å beneath it as cut"]}, "method": {"name": "r²SCAN+rVV10 on a slab, with HSE06 for the band edges that are marked so", "program": "dft", "known_error": "In our tests on ten faces, ionisation energies were on average 0.4 eV off in HSE06 and 0.8 in r²SCAN, and up to 1.1 and 1.7 too low (MgO), and seven faces' affinities 0.3 and 0.4 eV off on average, and up to 0.9 and 1.2; the surface energy is untested."}, "notes": ["The band edges are the crystal's own, and leave out the face's states in the gap, which either side may hold.", "The slab's two sides differ, so its energy and stress are their means, and any pair of numbers is in the order of the terminations.", "The slab is bare and stoichiometric. A learned potential (PET-OMat) chose its cut and starting positions, from which r²SCAN+rVV10 relaxed it, with its middle held. A reconstruction may have been missed.", "The values leave out spin–orbit coupling.", "The remaining notes are on the crystal's structure and ground state.", "r²SCAN+rVV10 puts Cu's and Ag's filled d levels too high, so such a compound's gap is typically 0.6 to 1.1 eV too narrow, and can close."], "caution": "Some of these results are doubtful; see the notes after them.", "values": {"mean_surface_energy_J_per_m2": 0.61, "ionisation_energy_eV": [3.83, 5.01], "electron_affinity_eV": [2.47, 3.64], "ionisation_energy_hse06_eV": [4.19, 5.47], "electron_affinity_hse06_eV": [2.18, 3.45], "empty_surface_states_below_conduction_bottom_eV": 0.78, "mean_tensile_surface_stress_averaged_over_directions_N_per_m": 0.0, "outer_atoms_move_out_from_slab_middle_A": [{"Hf": -0.12}, {"Cu": -2.21}]}, "structure": {"cell": {"a": 5.973, "c": 12.214}, "sites": [["Cu", "4c", 0, 0.5, 0], ["Cu", "4e", 0, 0, 0.2327], ["Hf", "2a", 0, 0, 0], ["Te", "8i", 0.2357, 0.2357, 0.3721]], "relaxed_in": "r²SCAN+rVV10", "starting_structure": "a calculated one from the Alexandria database", "slab": {"atoms": 45, "thickness_A": 17.4, "surface_cell": {"a": 7.43, "b": 8.45, "gamma": 90.0}}}, "ground_state": {"method": "r²SCAN+rVV10", "program": "dft", "energy_above_hull_meV_per_atom": 54, "magnetic_order": "none"}, "notes_on_the_results": {"notes": ["Relaxing forms new Cu–Cu bonds of 2.52 Å.", "It moves Cu atoms by up to 2.2 Å, so the values are of a face that has rearranged, and may no longer end as it was cut.", "The surface stress isn't converged with thickness: a thinner slab gives -0.2 N/m.", "The cut breaks 6.4 Cu–Te (2.57 to 2.63 Å) and 1.6 Hf–Te (2.72 Å) bonds per nm², besides 4.8 Cu–Hf (2.84 to 2.99 Å) contacts, for the two new faces together."]}, "run_times": {"this_property": ["The learned potential PET-OMat, first guess at the structure, which DFT may not use (9 atoms): 8 s on 4 vCPUs (Intel Xeon).", "The learned potential PET-OMat, screening and relaxations of candidate slabs, 3 runs (at most 128 atoms): from 32 s (1 face) to 5.7 min (12 faces) on 16 vCPUs (AMD EPYC), summing to 7.4 min.", "r²SCAN+rVV10 relaxation in a fixed cell, 2 runs (27 atoms, cell with vacuum): 37 s (9 k-points, 4 steps) and 97 s (6 k-points, 6 steps) on 4 vCPUs (AMD EPYC).", "r²SCAN+rVV10 relaxation in a fixed cell, 5 runs (cell with vacuum): from 15 s (36 atoms, 9 k-points, 2 steps) to 3.2 min (72 atoms, 6 k-points, 4 steps) on 16 vCPUs (Intel Xeon), summing to 9.4 min.", "r²SCAN+rVV10 relaxation in a fixed cell (54 atoms, 6 k-points, cell with vacuum, 5 steps): 6 s on one H100 GPU.", "r²SCAN+rVV10 single point, 11 runs: from 9 s (9 atoms, 4×4×4 k-mesh) to 3.5 min (9 atoms, 1,040 k-points) on 4 vCPUs (Intel Xeon), summing to 10 min.", "r²SCAN+rVV10 single point, 11 runs (cell with vacuum): from 26 s (54 atoms, 3 k-points) to 4.2 min (36 atoms, 80 k-points) on 16 vCPUs, summing to 18 min.", "r²SCAN+rVV10 single point (54 atoms, 6 k-points, cell with vacuum): 4 s on one H100 GPU.", "r²SCAN+rVV10 single point with band energies, 4 runs (cell with vacuum): from 65 s (36 atoms, 16 k-points, bands at 17 k-points) to 6.2 min (72 atoms, 6 k-points, bands at 17 k-points) on 16 vCPUs (Intel Xeon), summing to 16 min.", "r²SCAN+rVV10 single point with band energies, 2 runs (9 atoms, bands at 1 k-point): 9 s (32 k-points) and 11 s (75 k-points) on 4 vCPUs (Intel Xeon).", "HSE06 single point with band energies (9 atoms, 75 k-points, bands at 5 k-points): 54 s on 16 vCPUs (Intel Xeon).", "HSE06 single point, 4 runs (cell with vacuum): from 83 s (27 atoms, 9 k-points) to 6.6 min (54 atoms, 3 k-points) on 16 vCPUs (Intel Xeon), summing to 15 min.", "Together these used 19 vCPU-hours and 10 s of an H100.", "These runs were for 5 cuts of its faces together."]}}